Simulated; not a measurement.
{"formula": "Ta2Ru3Pd3", "space_group": "Pmmm", "property": "electric field gradients and quadrupole couplings", "method": {"name": "r²SCAN", "program": "our DFT code", "known_error": "In our tests on 74 crystals, 83 quadrupole couplings of various elements lay typically 10% from the measured ones, and within 25% four times in five, though small ones can be far off."}, "notes": ["The gradients are for atoms at rest. Vzz is the tensor's principal value of largest size. A coupling is the size of eQVzz/h, for the isotope's tabulated quadrupole moment Q (Stone, IAEA, INDC(NDS)-0833, 2021). A site's number counts its element's sites in the structure's order.", "Spin–orbit coupling is left out, which can move the gradients at and beside Ta. In our tests it moved some heavy elements' by next to nothing, and Bi's in Bi₂Se₃ by over half."], "caution": "Some of these results are doubtful; see the notes after them.", "structure": {"cell": {"a": 3.894, "b": 3.997, "c": 7.589}, "sites": [["Ta", "2q", 0, 0, 0.2439], ["Ru", "1b", 0.5, 0, 0], ["Ru", "1d", 0.5, 0, 0.5], ["Ru", "1e", 0, 0.5, 0], ["Pd", "1g", 0, 0.5, 0.5], ["Pd", "2t", 0.5, 0.5, 0.2497]], "relaxed_in": "r²SCAN", "starting_structure": "a calculated one from the Materials Project"}, "values": {"sites": {"Ta": {"Vzz_1e21_V_per_m2": 2.33, "asymmetry": 0.75, "isotope": "181Ta", "quadrupole_coupling_size_MHz": 179, "highest_NQR_line_MHz": 36.0}, "Ru1": {"Vzz_1e21_V_per_m2": -3.03, "asymmetry": 0.42, "isotope": "101Ru", "quadrupole_coupling_size_MHz": 33.7, "highest_NQR_line_MHz": 9.78}, "Ru2": {"Vzz_1e21_V_per_m2": -4.62, "asymmetry": 0.01, "isotope": "101Ru", "quadrupole_coupling_size_MHz": 51.4, "highest_NQR_line_MHz": 15.4}, "Ru3": {"Vzz_1e21_V_per_m2": 0.75, "asymmetry": 0.68, "isotope": "101Ru", "quadrupole_coupling_size_MHz": 8.29, "highest_NQR_line_MHz": 2.31}, "Pd1": {"Vzz_1e21_V_per_m2": 4.79, "asymmetry": 0.82, "Vzz_axis": "along c", "isotope": "105Pd", "quadrupole_coupling_size_MHz": 76.4, "highest_NQR_line_MHz": 20.8}, "Pd2": {"Vzz_1e21_V_per_m2": 2.28, "asymmetry": 0.69, "Vzz_axis": "along a", "isotope": "105Pd", "quadrupole_coupling_size_MHz": 36.4, "highest_NQR_line_MHz": 10.1}}}, "ground_state": {"method": "r²SCAN", "program": "our DFT code", "energy_above_hull_meV_per_atom": 52, "magnetic_order": "none"}, "notes_on_the_results": {"notes": ["By Löwdin's projections, Pd1's d orbitals hold 9.15 electrons, and dxy + dx²−y² − (dxz + dyz)/2 − dz² is 0.00, with z along the axis of Vzz; Pd2's d orbitals hold 9.11 electrons, and dxy + dx²−y² − (dxz + dyz)/2 − dz² is −0.01, with z along the axis of Vzz. These counts move charge from anions to cations, so they compare only between sites with like neighbours, and to about 0.03 electron. A positive imbalance makes Vzz more positive, but uneven p orbitals, which aren't counted, often outweigh it.", "The gradient at Pd1 and Pd2 is what is left of large parts that cancel. In our repeats of gradients over 0.3 × 10²¹ V/m² that passed our other checks, our DFT code's and VASP's sizes differed by over a quarter at 3 of 36 sites of Pd and 12 of 55 of Pt.", "At Ta, Ru1, Ru2 and Ru3, a coarser mesh of k-points may change the gradient by up to a quarter, or by 0.04 × 10²¹ V/m² where it is small.", "Where the asymmetry is near 1, Vzz's sign and axis say little."]}, "run_times": {"this_property": ["Our DFT code, r²SCAN single point with electric field gradients, 2 runs (8 atoms): 27 s (1,568 k-points) and 51 s (3,366 k-points) on 16 vCPUs (Intel Xeon).", "Our DFT code, r²SCAN single point (8 atoms, 792 k-points): 76 s on 4 vCPUs (Intel Xeon).", "Together these used 26 vCPU-minutes."]}}